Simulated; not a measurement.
{"material": "amorphous SiO₂/largely crystalline HfO₂ with an oxide layer of 50% Dy and 50% In, at 3.6×10¹⁴ cations/cm²", "family": "thinner and thicker dipole layers between amorphous silica and largely crystalline hafnia", "design": {"dopant": "Dy", "codopant": "In", "share": 50, "cations": 4}, "added_cations_1e14_per_cm2": {"Dy": 1.81, "In": 1.81}, "method": "Learned potentials made this structure. NEP89 quenched the two films, and PET-MAD relaxed them, and then, with every mass set to 25 u, melted the middle of the stack at 5000 K, held it at 3200 K for 4.5 ps, cooled it to 1400 K in 9 ps and then to 100 K, and relaxed it. r²SCAN in our DFT code at 500 eV (PAW, Γ point, dipole correction) then relaxed it for up to 12 steps, towards 0.12 eV/Å. Atoms tagged 0 stayed where the potentials put them, and those tagged 2 moved as one body. The undoped stacks' and crystalline oxides' values were calculated beforehand in our DFT code, with the same PAW files. A threshold shift is the vacuum step of a blank, which is the same stack with a layer of HfO₂, less this stack's. The learned potential is poor for open 4f shells, so it melted Y in place of Dy, and only the DFT relaxation tells the two apart. There Dy is trivalent, with its 4f electrons held in the core, so their levels are left out of the gap. The blank's layer has as many cations as this one. What HSE06 adds to the blank is taken from a blank with eight. No cell was tested for whether bonds still join the silica to the hafnia.", "check_against_measurements": "At this dose the method failed its check. With La, Al and Y, mean shifts from the blank were 0.165 V off, where predicting no shift gives 0.166, though the three came out in the measured order. From the stack with no layer, which wasn't the check's zero, they were 0.05 V off. The measured values were interpolated or scaled from other doses, and the other elements and quantities are unchecked at this one. Measured with Dy alone, in other stacks: about −0.25 V from a 1 nm cap, of which an unknown share reached the interface (Van Elshocht et al., Journal of Vacuum Science and Technology B 27, 209, 2009). No measured shift was compared for In.", "limits": "There is no silicon channel, gate metal or fixed charge, and the layer was put at the interface by hand. The potentials have no explicit long-range electrostatics. PET-MAD's energies favour large dipoles more than r²SCAN's do, so it probably exaggerates differences between layers. The slab's free faces can set its gap. The melt's height is fixed by an assumed volume for each oxide, which the added thickness mostly repeats.", "note": "This is one small glass. Its step scatters from glass to glass by 0.6 to 1.2 V, depending on the layer, so only the mean of many is a prediction. A state's shares are as our DFT code divides it among the atoms, and another division would give other shares.", "caution": "Some of these results are doubtful; see the notes after them.", "zero_of_the_shifts": "The blank only adds HfO₂ to HfO₂, which should shift nothing, yet its vacuum step lies 0.21 ± 0.05 V from that of the stack with no layer, for an unknown cause. So the zero of these shifts is unsure by about that much, and those from the blank were mostly more negative than the measured ones. This layer's mean shift is negative from the blank and positive from the stack with no layer, so the calculation doesn't show which way it moves a threshold.", "threshold_shift_of_all_cells_V": {"mean": -0.118, "standard_error": 0.064, "cells": 128, "mean_from_the_stack_with_no_layer": 0.095}, "r2SCAN": {"vacuum_step_hafnia_less_silica_eV": -0.064, "slab_gap_eV": 3.223, "highest_filled_state_shares": {"O": 0.95, "Si": 0.0, "Hf": 0.05, "In": 0.0, "Dy": 0.0}, "lowest_empty_state_shares": {"O": 0.58, "Si": 0.08, "Hf": 0.01, "In": 0.32, "Dy": 0.01}, "threshold_shift_V": -1.159, "largest_force_left_eV_per_angstrom": 0.12, "dopants": {"Dy": {"effective_coordination_number": 5.16, "oxygen_bond_angstrom": 2.245, "share_of_its_oxygens_on_Si": 0.27, "share_of_its_oxygens_on_Hf": 0.82}, "In": {"effective_coordination_number": 4.54, "oxygen_bond_angstrom": 2.106, "share_of_its_oxygens_on_Si": 0.7, "share_of_its_oxygens_on_Hf": 0.4}}, "Si_O_Si_bridges": 44, "oxygens_on_one_Si": 8, "O_O_bonds": 0}, "structure_from_the_learned_potentials": {"cell_angstrom": [10.5, 10.5, 28.0], "elements": "O O Si O Si O Si O O O O Si O Si O O Si O O O O O O Si O O O O Si O O O Si Si Si O O Si O O Si O Si O O Si Si O O Si O Si Si O Si Si O O O O O O O O O O O Si O O Si Si Hf O O Hf O Hf Hf O O O O O O Hf O Hf O O O O O Hf Hf O Hf Hf O O Hf Hf O O Hf Hf Hf O O Hf O Hf O O O O O O Hf Hf O O O Hf O Hf O O O O O O O O O O O O Hf O O O Hf Hf In Dy In O Dy O O O O O", "tags": "1110001100010010101011111100111101111010010011000101000010111001101101012222221122122222112122221221112112112121112222121212112111211111211211211111111111", "positions_angstrom": [[7.046, 2.75, 10.653], [3.174, 5.474, 10.248], [9.692, 7.743, 10.471], [10.055, 2.446, 9.084], [4.059, 4.326, 6.134], [10.076, 6.903, 7.925], [3.36, 6.314, 11.644], [4.904, 9.686, 15.335], [9.13, 8.247, 6.047], [6.52, 6.773, 7.888], [8.006, 0.011, 5.979], [4.407, 8.822, 10.535], [5.602, 4.932, 6.068], [1.937, 6.441, 5.826], [0.734, 7.485, 9.873], [5.473, 0.71, 6.716], [6.297, 5.486, 12.153], [7.048, 4.171, 8.12], [7.244, 6.47, 13.088], [9.766, 10.467, 7.832], [9.153, 0.523, 10.349], [5.6, 7.887, 9.996], [3.586, 9.538, 9.329], [2.824, 0.484, 9.411], [4.866, 3.619, 9.592], [9.385, 6.703, 11.704], [3.003, 5.303, 5.288], [2.064, 6.485, 7.451], [0.586, 1.988, 13.119], [7.561, 1.713, 13.224], [2.088, 3.285, 9.442], [4.793, 6.027, 12.339], [3.913, 1.186, 6.56], [8.848, 6.801, 13.294], [6.463, 3.939, 9.668], [5.139, 9.92, 11.461], [0.715, 2.967, 11.75], [9.46, 9.825, 6.342], [6.685, 5.322, 10.566], [7.665, 1.368, 8.173], [1.809, 9.397, 6.083], [8.286, 7.882, 9.672], [6.841, 5.403, 7.065], [6.835, 9.361, 8.092], [6.474, 6.825, 16.429], [0.567, 3.31, 9.996], [6.793, 7.977, 8.947], [0.389, 10.054, 5.558], [3.007, 0.001, 5.851], [4.21, 0.687, 11.964], [3.948, 2.685, 5.841], [3.413, 4.225, 9.205], [1.074, 7.456, 8.286], [0.328, 6.162, 5.521], [9.141, 1.09, 8.848], [9.542, 6.713, 6.399], [2.765, 6.618, 16.815], [3.537, 4.511, 7.614], [3.498, 1.29, 10.625], [5.143, 1.882, 12.455], [10.499, 4.782, 10.171], [3.166, 1.264, 8.006], [1.465, 8.93, 7.646], [0.29, 0.559, 12.486], [3.346, 7.889, 11.308], [2.218, 7.992, 5.321], [10.112, 8.995, 11.373], [6.602, 2.535, 12.254], [8.254, 5.712, 6.285], [1.262, 0.257, 9.945], [6.946, 0.243, 7.222], [0.038, 10.482, 11.008], [9.867, 8.822, 22.275], [2.863, 2.325, 20.706], [8.112, 4.729, 22.702], [8.115, 0.915, 21.187], [9.861, 2.327, 20.703], [4.614, 0.915, 21.19], [10.085, 9.362, 15.789], [7.998, 1.28, 19.048], [2.863, 7.573, 20.69], [1.115, 9.967, 22.707], [2.17, 6.021, 12.723], [8.118, 9.971, 22.708], [9.865, 5.046, 20.887], [6.365, 8.824, 22.279], [6.363, 10.3, 20.898], [1.116, 6.16, 21.17], [6.414, 4.046, 12.811], [1.788, 1.956, 14.214], [4.611, 9.97, 22.712], [1.762, 3.129, 17.564], [9.87, 7.573, 20.687], [2.865, 3.578, 22.288], [6.364, 3.582, 22.283], [8.113, 2.285, 22.659], [2.913, 1.821, 18.548], [9.863, 3.579, 22.285], [9.866, 10.3, 20.891], [9.46, 9.545, 17.781], [0.709, 2.69, 15.858], [10.138, 7.651, 18.532], [4.616, 2.283, 22.663], [4.795, 0.998, 19.029], [8.035, 1.951, 15.173], [1.115, 0.914, 21.185], [6.409, 4.852, 16.241], [1.328, 8.819, 18.442], [1.115, 7.524, 22.645], [9.807, 0.95, 18.199], [1.115, 4.723, 22.703], [3.12, 4.644, 17.031], [7.634, 3.879, 15.157], [9.387, 2.433, 16.8], [6.365, 5.046, 20.882], [8.118, 7.531, 22.641], [6.36, 2.326, 20.703], [2.866, 5.043, 20.889], [5.162, 10.397, 17.214], [8.115, 6.164, 21.168], [8.377, 10.394, 15.311], [4.616, 4.727, 22.704], [0.514, 0.625, 16.314], [2.864, 8.822, 22.278], [6.89, 4.262, 18.022], [6.317, 2.509, 18.598], [1.11, 2.28, 22.66], [8.156, 6.89, 18.936], [4.244, 3.376, 18.288], [4.641, 6.329, 18.978], [6.367, 7.576, 20.689], [4.472, 8.836, 18.332], [1.127, 6.319, 19.052], [1.618, 4.515, 15.544], [1.088, 1.056, 19.101], [10.221, 7.387, 16.499], [4.618, 7.53, 22.641], [8.879, 8.124, 14.182], [6.28, 7.51, 18.444], [2.865, 10.298, 20.894], [6.418, 1.604, 16.737], [4.555, 4.477, 15.762], [4.615, 6.162, 21.168], [2.843, 7.638, 18.589], [2.808, 10.421, 14.932], [6.852, 8.682, 15.201], [0.422, 5.158, 12.11], [3.155, 0.082, 12.96], [1.29, 6.648, 15.123], [6.777, 9.177, 17.333], [9.942, 5.725, 13.868], [9.933, 2.562, 14.135], [3.282, 0.766, 16.83], [1.382, 8.892, 14.902]]}, "structure_after_r2SCAN": {"cell_angstrom": [10.5, 10.5, 28.0], "elements": "O O Si O Si O Si O O O O Si O Si O O Si O O O O O O Si O O O O Si O O O Si Si Si O O Si O O Si O Si O O Si Si O O Si O Si Si O Si Si O O O O O O O O O O O Si O O Si Si Hf O O Hf O Hf Hf O O O O O O Hf O Hf O O O O O Hf Hf O Hf Hf O O Hf Hf O O Hf Hf Hf O O Hf O Hf O O O O O O Hf Hf O O O Hf O Hf O O O O O O O O O O O O Hf O O O Hf Hf In Dy In O Dy O O O O O", "tags": "1110001100010010101011111100111101111010010011000101000010111001101101012222221122122222112122221221112112112121112222121212112111211111211211211111111111", "positions_angstrom": [[7.075, 2.791, 10.607], [3.17, 5.567, 10.179], [9.7, 7.756, 10.449], [10.055, 2.446, 9.084], [4.059, 4.326, 6.134], [10.076, 6.903, 7.925], [3.379, 6.376, 11.592], [5.076, 9.834, 15.167], [9.13, 8.247, 6.047], [6.52, 6.773, 7.888], [8.006, 0.011, 5.979], [4.437, 8.88, 10.521], [5.602, 4.932, 6.068], [1.937, 6.441, 5.826], [0.749, 7.498, 9.863], [5.473, 0.71, 6.716], [6.325, 5.547, 12.111], [7.048, 4.171, 8.12], [7.275, 6.534, 13.042], [9.766, 10.467, 7.832], [9.152, 0.522, 10.345], [5.598, 7.904, 9.988], [3.595, 9.57, 9.317], [2.825, 0.508, 9.414], [4.87, 3.692, 9.618], [9.388, 6.689, 11.64], [3.003, 5.303, 5.288], [2.064, 6.485, 7.451], [0.704, 2.041, 13.019], [7.655, 1.785, 13.136], [2.096, 3.333, 9.378], [4.812, 6.06, 12.269], [3.913, 1.186, 6.56], [8.895, 6.842, 13.233], [6.473, 3.988, 9.667], [5.208, 10.01, 11.37], [0.803, 2.98, 11.638], [9.46, 9.825, 6.342], [6.731, 5.382, 10.527], [7.665, 1.368, 8.173], [1.809, 9.397, 6.083], [8.291, 7.911, 9.652], [6.841, 5.403, 7.065], [6.835, 9.361, 8.092], [6.682, 6.969, 16.218], [0.582, 3.343, 9.945], [6.793, 7.977, 8.947], [0.389, 10.054, 5.558], [3.007, 0.001, 5.851], [4.271, 0.759, 11.903], [3.948, 2.685, 5.841], [3.418, 4.274, 9.206], [1.074, 7.456, 8.286], [0.328, 6.162, 5.521], [9.141, 1.09, 8.848], [9.542, 6.713, 6.399], [2.97, 6.794, 16.564], [3.537, 4.511, 7.614], [3.52, 1.357, 10.583], [5.192, 1.947, 12.415], [10.501, 4.808, 10.13], [3.166, 1.264, 8.006], [1.465, 8.93, 7.646], [0.331, 0.596, 12.461], [3.384, 7.963, 11.317], [2.218, 7.992, 5.321], [10.123, 9.006, 11.353], [6.654, 2.592, 12.212], [8.254, 5.712, 6.285], [1.267, 0.282, 9.931], [6.946, 0.243, 7.222], [0.047, 10.494, 11.002], [10.095, 8.979, 22.044], [3.091, 2.482, 20.475], [8.34, 4.886, 22.471], [8.343, 1.072, 20.956], [10.089, 2.484, 20.472], [4.842, 1.072, 20.959], [10.254, 9.507, 15.644], [8.204, 1.441, 18.828], [3.091, 7.73, 20.459], [1.343, 10.124, 22.476], [2.173, 6.074, 12.635], [8.346, 10.128, 22.477], [10.093, 5.203, 20.656], [6.593, 8.981, 22.048], [6.591, 10.457, 20.667], [1.344, 6.318, 20.939], [6.447, 4.104, 12.751], [1.939, 2.083, 14.061], [4.839, 10.128, 22.482], [1.981, 3.289, 17.366], [10.098, 7.73, 20.456], [3.093, 3.735, 22.057], [6.592, 3.739, 22.052], [8.34, 2.442, 22.428], [3.133, 2.0, 18.352], [10.091, 3.736, 22.054], [10.094, 10.457, 20.66], [9.655, 9.682, 17.632], [0.883, 2.872, 15.702], [10.344, 7.774, 18.32], [4.844, 2.44, 22.432], [5.022, 1.164, 18.812], [8.192, 2.081, 15.068], [1.343, 1.071, 20.954], [6.6, 5.004, 16.023], [1.536, 8.952, 18.18], [1.342, 7.682, 22.415], [10.026, 1.094, 18.034], [1.343, 4.88, 22.472], [3.327, 4.819, 16.826], [7.831, 4.016, 14.965], [9.587, 2.59, 16.647], [6.593, 5.204, 20.651], [8.345, 7.688, 22.41], [6.588, 2.483, 20.472], [3.094, 5.2, 20.658], [5.374, 10.539, 17.042], [8.343, 6.321, 20.937], [8.57, 10.525, 15.144], [4.844, 4.884, 22.473], [0.695, 0.774, 16.147], [3.092, 8.979, 22.047], [7.115, 4.422, 17.792], [6.533, 2.684, 18.394], [1.338, 2.437, 22.429], [8.37, 7.013, 18.718], [4.47, 3.544, 18.067], [4.852, 6.458, 18.721], [6.595, 7.733, 20.458], [4.695, 8.983, 18.15], [1.36, 6.457, 18.812], [1.792, 4.675, 15.365], [1.326, 1.204, 18.882], [10.373, 7.52, 16.297], [4.846, 7.687, 22.41], [8.987, 8.215, 14.022], [6.496, 7.648, 18.231], [3.092, 10.455, 20.663], [6.622, 1.752, 16.535], [4.741, 4.636, 15.544], [4.843, 6.319, 20.937], [3.054, 7.793, 18.358], [2.952, 10.525, 14.849], [7.012, 8.828, 15.016], [0.429, 5.14, 12.09], [3.212, 0.117, 12.864], [1.441, 6.798, 14.938], [6.988, 9.32, 17.128], [9.998, 5.794, 13.825], [10.069, 2.691, 13.99], [3.495, 0.914, 16.66], [1.522, 9.02, 14.735]]}, "notes_on_the_results": {"known_limit": "Where our DFT code holds a lanthanide's 4f shell in the core, it uses pslibrary's PAW files with an added f projector. That projector was set by agreement with VASP, so a repeat in VASP isn't wholly independent. "}, "run_times": ["melt and quench of 2 cells with the learned potential PET-MAD, 64 runs (154 atoms): 1,740 to 5,097 s each on 4 vCPUs (AMD EPYC, Intel Xeon).", "r²SCAN relaxation in our DFT code, 128 runs (154 atoms): 79 to 1,364 s each on 16 vCPUs (AMD EPYC, Intel Xeon).", "HSE06 single point in our DFT code, 4 runs (154 atoms): 399 to 471 s each on 16 vCPUs (AMD EPYC)."]}